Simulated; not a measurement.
{"formula": "Zr4NS", "space_group": "I4_1md", "property": "electric field gradients and quadrupole couplings", "method": {"name": "r²SCAN", "program": "dft", "known_error": "In our tests on 74 crystals, 83 quadrupole couplings of various elements lay typically 10% from the measured ones, and within 25% four times in five, though small ones can be far off."}, "notes": ["The gradients are for atoms at rest. Vzz is the tensor's principal value of largest size. A coupling is the size of eQVzz/h, for the isotope's tabulated quadrupole moment Q (Stone, IAEA, INDC(NDS)-0833, 2021). A site's number counts its element's sites in the structure's order."], "caution": "Some of these results are doubtful; see the notes after them.", "structure": {"cell": {"a": 7.975, "c": 7.014}, "sites": [["Zr", "8b", 0, 0.1947, 0], ["Zr", "8b", 0, 0.2112, 0.4559], ["N", "4a", 0, 0, 0.2371], ["S", "4a", 0, 0, 0.7162]], "relaxed_in": "r²SCAN", "starting_structure": "a calculated one from the Alexandria database"}, "values": {"sites": {"Zr1": {"Vzz_1e21_V_per_m2": 5.22, "asymmetry": 0.91, "isotope": "91Zr", "quadrupole_coupling_size_MHz": 22.2, "highest_NQR_line_MHz": 5.96}, "Zr2": {"Vzz_1e21_V_per_m2": 7.99, "asymmetry": 0.87, "isotope": "91Zr", "quadrupole_coupling_size_MHz": 34.0, "highest_NQR_line_MHz": 9.19}, "N": {"Vzz_1e21_V_per_m2": 0.61, "asymmetry": 0.63, "Vzz_axis": "at right angles to c (towards a neighbouring Zr)", "isotope": "14N", "quadrupole_coupling_size_MHz": 0.3, "highest_NQR_line_MHz": 0.272}, "S": {"Vzz_1e21_V_per_m2": -1.43, "asymmetry": 0.32, "isotope": "33S", "quadrupole_coupling_size_MHz": 2.41, "highest_NQR_line_MHz": 1.22}}}, "ground_state": {"method": "r²SCAN", "program": "dft", "energy_above_hull_meV_per_atom": 91, "magnetic_order": "none"}, "notes_on_the_results": {"notes": ["By Löwdin's projections, N's p orbital along the axis of Vzz holds 1.39 electrons, and the two across it 1.40 each on average. These counts move charge from anions to cations, so they compare only between sites with like neighbours, and to about 0.03 electron. In our tests an imbalance of under 0.2 electron followed the gradient poorly.", "At Zr1, Zr2 and S, a coarser mesh of k-points may change the gradient by up to a quarter, or by 0.04 × 10²¹ V/m² where it is small.", "Where the asymmetry is near 1, Vzz's sign and axis say little."]}, "run_times": {"this_property": ["r²SCAN single point with electric field gradients (12 atoms, 864 k-points): 8 s on 16 vCPUs (AMD EPYC).", "r²SCAN single point with electric field gradients (12 atoms, 8×8×8 k-mesh): 39 s on 4 vCPUs (Intel Xeon).", "r²SCAN single point (12 atoms, 8×8×8 k-mesh): 56 s on 4 vCPUs (Intel Xeon).", "Together these used 8.5 vCPU-minutes."]}}